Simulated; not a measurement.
{"material": "amorphous Zn₀.₉Mg₀.₁O₁ on GaN", "family": "amorphous insulators on GaN and silicon carbide", "design": {"channel": "GaN", "host": "Zn", "guest": "Mg", "share": 0.1, "nitrogen": 0}, "what": "one periodic stack of amorphous Zn₀.₉Mg₀.₁O₁ and GaN(0001), with two interfaces", "formula": "Ga120Mg7Zn66H18N120O82", "method": "Quenched from the melt with the learned potential PET-MAD, and partly relaxed in r²SCAN with the channel's inner planes held. The barriers use this stack's line-up, HSE06 edges for the channel, and dielectric-dependent PBE0 edges for the vibrating glass. The channel is two mirrored halves, whose backs are capped with hydrogen and face each other across a gap.", "check_against_measurements": {"summary": "Barriers for holes were compared with 18 photoemission values from three groups, mostly of simple oxides on GaN. A change of insulator within one group's values was 0.63 eV off, against 1.03 eV for predicting no change, but among the metal oxides alone it was hardly better than predicting no change. Barriers for electrons failed the same check (1.6 eV off, no better than no change), and oxynitrides, the interface's own dipole and the other properties are unchecked.", "properties": {"barrier for holes": {"bar": "missed, with an error in a change of 0.63 eV, where 0.5 was allowed and predicting no change gives 1.03", "least_change_taken_as_resolved": "0.65 eV"}}, "failed": {"barrier for electrons": "an error in a change of 1.63 eV, against a bar of 0.50 and 1.60 for predicting no change"}}, "known_limit": "Against 12 measured cases on GaN and SiC, ten of this method's conduction edges were within about 0.8 eV, as often high as low. MgO's was about 3 eV too low, and that of an oxide of Al and Ti 1.5 eV too high. So a change in the barrier for electrons between insulators was no better than predicting none.", "caveats": ["By our own rule, a cell is partly crystallised if its cations' strongest Bragg peak is over half a perfect crystal's. Glassy ones have 0.15 to 0.4 of it, and some lie between.", "The hybrid's gaps of these glasses can miss those of real films by about 2 eV either way. Silica's is 9.9 eV against a measured 8.9 (Afanas'ev and Stesmans, 2000), and MgO's barriers on GaN are 2.3 eV for holes and 0.1 for electrons, against a measured 1.2 and 2.8 (Supardan and colleagues, 2019)."], "against_photoemission": "This very pair wasn't compared. In the check's ZnO on GaN, the barrier for holes is 0.71 eV below one group's measured value. This design may miss by another amount.", "quench_ps": 14.7, "partly_crystallised": false, "strongest_bragg_peak_of_the_cations": 0.406, "barriers_ev": {"electrons": -0.68, "holes": 0.589}, "r2scan_gap_at_one_k_point_ev": 1.324, "largest_force_left_ev_angstrom": 0.104, "structure_from_learned_potential": {"lattice_angstrom": [[9.567, 5.524, 0.0], [-9.567, 5.524, 0.0], [0.0, 0.0, 48.794]], "sites_fractional": [["Ga", 0.9982, 0.5024, 0.5756], ["Ga", 0.1647, 0.8328, 0.5746], ["Ga", 0.0029, 0.0035, 0.5741], ["Ga", 0.1673, 0.3354, 0.5761], ["Ga", 0.3298, 0.6657, 0.5751], ["Ga", 0.3318, 0.1661, 0.5749], ["Ga", 0.4997, 0.5055, 0.5748], ["Ga", 0.6661, 0.8358, 0.5754], ["Ga", 0.4997, 0.999, 0.5755], ["Ga", 0.6645, 0.335, 0.5745], ["Ga", 0.8314, 0.6669, 0.5744], ["Ga", 0.8334, 0.168, 0.5765], ["N", 0.1646, 0.6667, 0.5616], ["N", 0.3336, 0.0001, 0.5621], ["N", 0.1685, 0.1706, 0.5616], ["N", 0.3314, 0.5008, 0.5618], ["N", 0.4982, 0.8328, 0.5621], ["N", 0.4979, 0.3354, 0.5621], ["N", 0.6665, 0.6703, 0.5615], ["N", 0.8334, 0.0028, 0.5624], ["N", 0.6666, 0.1673, 0.5628], ["N", 0.8314, 0.4998, 0.5616], ["N", 0.9991, 0.8343, 0.5615], ["N", 0.9989, 0.334, 0.563], ["Ga", 0.1664, 0.6664, 0.5218], ["Ga", 0.3335, 1.0, 0.522], ["Ga", 0.1672, 0.1677, 0.5218], ["Ga", 0.3329, 0.4999, 0.5219], ["Ga", 0.4997, 0.8331, 0.5221], ["Ga", 0.4996, 0.3337, 0.522], ["Ga", 0.6667, 0.6673, 0.5218], ["Ga", 0.8331, 0.0005, 0.5222], ["Ga", 0.667, 0.1666, 0.5223], ["Ga", 0.8334, 0.5, 0.5218], ["Ga", 0.9999, 0.8334, 0.5217], ["Ga", 0.9999, 0.3333, 0.5225], ["N", 0.0, 0.5, 0.5087], ["N", 0.1667, 0.8333, 0.5087], ["N", 0.0, 0.0, 0.5087], ["N", 0.1667, 0.3333, 0.5087], ["N", 0.3333, 0.6667, 0.5087], ["N", 0.3333, 0.1667, 0.5087], ["N", 0.5, 0.5, 0.5087], ["N", 0.6667, 0.8333, 0.5087], ["N", 0.5, 0.0, 0.5087], ["N", 0.6667, 0.3333, 0.5087], ["N", 0.8333, 0.6667, 0.5087], ["N", 0.8333, 0.1667, 0.5087], ["Ga", 0.0, 0.5, 0.4686], ["Ga", 0.1667, 0.8333, 0.4686], ["Ga", 0.0, 0.0, 0.4686], ["Ga", 0.1667, 0.3333, 0.4686], ["Ga", 0.3333, 0.6667, 0.4686], ["Ga", 0.3333, 0.1667, 0.4686], ["Ga", 0.5, 0.5, 0.4686], ["Ga", 0.6667, 0.8333, 0.4686], ["Ga", 0.5, 0.0, 0.4686], ["Ga", 0.6667, 0.3333, 0.4686], ["Ga", 0.8333, 0.6667, 0.4686], ["Ga", 0.8333, 0.1667, 0.4686], ["N", 0.1667, 0.6667, 0.4554], ["N", 0.3333, 1.0, 0.4554], ["N", 0.1667, 0.1667, 0.4554], ["N", 0.3333, 0.5, 0.4554], ["N", 0.5, 0.8333, 0.4554], ["N", 0.5, 0.3333, 0.4554], ["N", 0.6667, 0.6667, 0.4554], ["N", 0.8333, 1.0, 0.4554], ["N", 0.6667, 0.1667, 0.4554], ["N", 0.8333, 0.5, 0.4554], ["N", 0.0, 0.8333, 0.4554], ["N", 1.0, 0.3333, 0.4554], ["Ga", 0.1667, 0.6667, 0.4153], ["Ga", 0.3333, 1.0, 0.4153], ["Ga", 0.1667, 0.1667, 0.4153], ["Ga", 0.3333, 0.5, 0.4153], ["Ga", 0.5, 0.8333, 0.4153], ["Ga", 0.5, 0.3333, 0.4153], ["Ga", 0.6667, 0.6667, 0.4153], ["Ga", 0.8333, 1.0, 0.4153], ["Ga", 0.6667, 0.1667, 0.4153], ["Ga", 0.8333, 0.5, 0.4153], ["Ga", 0.0, 0.8333, 0.4153], ["Ga", 1.0, 0.3333, 0.4153], ["N", 0.0, 0.5, 0.4022], ["N", 0.1667, 0.8333, 0.4022], ["N", 0.0, 0.0, 0.4022], ["N", 0.1667, 0.3333, 0.4022], ["N", 0.3333, 0.6667, 0.4022], ["N", 0.3333, 0.1667, 0.4022], ["N", 0.5, 0.5, 0.4022], ["N", 0.6667, 0.8333, 0.4022], ["N", 0.5, 0.0, 0.4022], ["N", 0.6667, 0.3333, 0.4022], ["N", 0.8333, 0.6667, 0.4022], ["N", 0.8333, 0.1667, 0.4022], ["Ga", 0.0, 0.5, 0.3621], ["Ga", 0.1667, 0.8333, 0.3621], ["Ga", 0.0, 0.0, 0.3621], ["Ga", 0.1667, 0.3333, 0.3621], ["Ga", 0.3333, 0.6667, 0.3621], ["Ga", 0.3333, 0.1667, 0.3621], ["Ga", 0.5, 0.5, 0.3621], ["Ga", 0.6667, 0.8333, 0.3621], ["Ga", 0.5, 0.0, 0.3621], ["Ga", 0.6667, 0.3333, 0.3621], ["Ga", 0.8333, 0.6667, 0.3621], ["Ga", 0.8333, 0.1667, 0.3621], ["N", 0.1667, 0.6667, 0.349], ["N", 0.3333, 1.0, 0.349], ["N", 0.1667, 0.1667, 0.349], ["N", 0.3333, 0.5, 0.349], ["N", 0.5, 0.8333, 0.349], ["N", 0.5, 0.3333, 0.349], ["N", 0.6667, 0.6667, 0.349], ["N", 0.8333, 1.0, 0.349], ["N", 0.6667, 0.1667, 0.349], ["N", 0.8333, 0.5, 0.349], ["N", 0.0, 0.8333, 0.349], ["N", 1.0, 0.3333, 0.349], ["H", 0.3333, 1.0, 0.3281], ["H", 0.1667, 0.1667, 0.3281], ["H", 0.3333, 0.5, 0.3281], ["H", 0.5, 0.8333, 0.3281], ["H", 0.6667, 0.6667, 0.3281], ["H", 0.6667, 0.1667, 0.3281], ["H", 0.8333, 0.5, 0.3281], ["H", 0.0, 0.8333, 0.3281], ["H", 1.0, 0.3333, 0.3281], ["Ga", 0.0025, 0.4996, 0.9992], ["Ga", 0.1718, 0.8354, 0.0001], ["Ga", 0.003, 0.0018, 0.0068], ["Ga", 0.1717, 0.3377, 0.9991], ["Ga", 0.3338, 0.6691, 0.0016], ["Ga", 0.3367, 0.1651, 0.9998], ["Ga", 0.4994, 0.4976, 0.0012], ["Ga", 0.6642, 0.8256, 1.0], ["Ga", 0.5043, 0.0018, 0.9984], ["Ga", 0.6699, 0.335, 0.997], ["Ga", 0.8368, 0.6664, 0.0009], ["Ga", 0.8364, 0.1672, 0.9996], ["N", 0.1653, 0.6669, 0.0136], ["N", 0.3382, 0.9999, 0.0131], ["N", 0.17, 0.1694, 0.0131], ["N", 0.3348, 0.502, 0.014], ["N", 0.504, 0.8363, 0.013], ["N", 0.503, 0.3317, 0.0128], ["N", 0.6687, 0.6641, 0.0138], ["N", 0.8324, 0.9967, 0.0128], ["N", 0.6698, 0.1679, 0.012], ["N", 0.8359, 0.4991, 0.0128], ["N", 0.0041, 0.8351, 0.0136], ["N", 0.0025, 0.3328, 0.0128], ["Ga", 0.166, 0.6662, 0.0533], ["Ga", 0.3346, 0.0, 0.053], ["Ga", 0.1692, 0.1693, 0.0538], ["Ga", 0.3336, 0.5003, 0.0535], ["Ga", 0.5005, 0.8344, 0.0531], ["Ga", 0.5015, 0.3333, 0.0528], ["Ga", 0.6667, 0.6662, 0.0534], ["Ga", 0.8314, 0.9997, 0.0538], ["Ga", 0.6665, 0.1672, 0.0523], ["Ga", 0.8333, 0.4987, 0.0527], ["Ga", 0.0006, 0.8319, 0.0541], ["Ga", 0.0005, 0.3337, 0.0528], ["N", 0.0, 0.5, 0.0663], ["N", 0.1667, 0.8333, 0.0663], ["N", 0.0, 0.0, 0.0663], ["N", 0.1667, 0.3333, 0.0663], ["N", 0.3333, 0.6667, 0.0663], ["N", 0.3333, 0.1667, 0.0663], ["N", 0.5, 0.5, 0.0663], ["N", 0.6667, 0.8333, 0.0663], ["N", 0.5, 0.0, 0.0663], ["N", 0.6667, 0.3333, 0.0663], ["N", 0.8333, 0.6667, 0.0663], ["N", 0.8333, 0.1667, 0.0663], ["Ga", 0.0, 0.5, 0.1065], ["Ga", 0.1667, 0.8333, 0.1065], ["Ga", 0.0, 0.0, 0.1065], ["Ga", 0.1667, 0.3333, 0.1065], ["Ga", 0.3333, 0.6667, 0.1065], ["Ga", 0.3333, 0.1667, 0.1065], ["Ga", 0.5, 0.5, 0.1065], ["Ga", 0.6667, 0.8333, 0.1065], ["Ga", 0.5, 0.0, 0.1065], ["Ga", 0.6667, 0.3333, 0.1065], ["Ga", 0.8333, 0.6667, 0.1065], ["Ga", 0.8333, 0.1667, 0.1065], ["N", 0.1667, 0.6667, 0.1196], ["N", 0.3333, 1.0, 0.1196], ["N", 0.1667, 0.1667, 0.1196], ["N", 0.3333, 0.5, 0.1196], ["N", 0.5, 0.8333, 0.1196], ["N", 0.5, 0.3333, 0.1196], ["N", 0.6667, 0.6667, 0.1196], ["N", 0.8333, 1.0, 0.1196], ["N", 0.6667, 0.1667, 0.1196], ["N", 0.8333, 0.5, 0.1196], ["N", 0.0, 0.8333, 0.1196], ["N", 1.0, 0.3333, 0.1196], ["Ga", 0.1667, 0.6667, 0.1597], ["Ga", 0.3333, 1.0, 0.1597], ["Ga", 0.1667, 0.1667, 0.1597], ["Ga", 0.3333, 0.5, 0.1597], ["Ga", 0.5, 0.8333, 0.1597], ["Ga", 0.5, 0.3333, 0.1597], ["Ga", 0.6667, 0.6667, 0.1597], ["Ga", 0.8333, 1.0, 0.1597], ["Ga", 0.6667, 0.1667, 0.1597], ["Ga", 0.8333, 0.5, 0.1597], ["Ga", 0.0, 0.8333, 0.1597], ["Ga", 1.0, 0.3333, 0.1597], ["N", 0.0, 0.5, 0.1728], ["N", 0.1667, 0.8333, 0.1728], ["N", 0.0, 0.0, 0.1728], ["N", 0.1667, 0.3333, 0.1728], ["N", 0.3333, 0.6667, 0.1728], ["N", 0.3333, 0.1667, 0.1728], ["N", 0.5, 0.5, 0.1728], ["N", 0.6667, 0.8333, 0.1728], ["N", 0.5, 0.0, 0.1728], ["N", 0.6667, 0.3333, 0.1728], ["N", 0.8333, 0.6667, 0.1728], ["N", 0.8333, 0.1667, 0.1728], ["Ga", 0.0, 0.5, 0.2129], ["Ga", 0.1667, 0.8333, 0.2129], ["Ga", 0.0, 0.0, 0.2129], ["Ga", 0.1667, 0.3333, 0.2129], ["Ga", 0.3333, 0.6667, 0.2129], ["Ga", 0.3333, 0.1667, 0.2129], ["Ga", 0.5, 0.5, 0.2129], ["Ga", 0.6667, 0.8333, 0.2129], ["Ga", 0.5, 0.0, 0.2129], ["Ga", 0.6667, 0.3333, 0.2129], ["Ga", 0.8333, 0.6667, 0.2129], ["Ga", 0.8333, 0.1667, 0.2129], ["N", 0.1667, 0.6667, 0.226], ["N", 0.3333, 1.0, 0.226], ["N", 0.1667, 0.1667, 0.226], ["N", 0.3333, 0.5, 0.226], ["N", 0.5, 0.8333, 0.226], ["N", 0.5, 0.3333, 0.226], ["N", 0.6667, 0.6667, 0.226], ["N", 0.8333, 1.0, 0.226], ["N", 0.6667, 0.1667, 0.226], ["N", 0.8333, 0.5, 0.226], ["N", 0.0, 0.8333, 0.226], ["N", 1.0, 0.3333, 0.226], ["H", 0.3333, 1.0, 0.2469], ["H", 0.1667, 0.1667, 0.2469], ["H", 0.3333, 0.5, 0.2469], ["H", 0.5, 0.8333, 0.2469], ["H", 0.6667, 0.6667, 0.2469], ["H", 0.6667, 0.1667, 0.2469], ["H", 0.8333, 0.5, 0.2469], ["H", 0.0, 0.8333, 0.2469], ["H", 1.0, 0.3333, 0.2469], ["O", 0.2796, 0.9385, 0.9057], ["Zn", 0.206, 0.8847, 0.8375], ["Zn", 0.4559, 0.6851, 0.7758], ["O", 0.6151, 0.292, 0.809], ["O", 0.431, 0.2415, 0.9092], ["O", 0.3675, 0.3401, 0.6573], ["Zn", 0.4778, 0.9664, 0.6806], ["Zn", 0.5655, 0.9179, 0.8271], ["O", 0.4247, 0.585, 0.8117], ["O", 0.9949, 0.562, 0.7174], ["Zn", 0.9944, 0.5167, 0.6792], ["O", 0.372, 0.7176, 0.9127], ["O", 0.8824, 0.0798, 0.869], ["Zn", 0.3265, 0.9905, 0.6296], ["Zn", 0.0024, 0.9878, 0.6795], ["Zn", 0.0029, 0.0995, 0.9011], ["Zn", 0.7319, 0.219, 0.82], ["Zn", 0.5806, 0.6046, 0.8322], ["Zn", 0.3413, 0.5379, 0.9455], ["O", 0.3658, 0.4472, 0.9142], ["Zn", 0.5128, 0.4984, 0.6771], ["O", 0.848, 0.677, 0.9634], ["O", 0.4076, 0.8135, 0.803], ["O", 0.5354, 0.9031, 0.7117], ["Zn", 0.7919, 0.8207, 0.739], ["Zn", 0.2887, 0.0734, 0.7363], ["O", 0.0693, 0.9087, 0.8602], ["Zn", 0.1731, 0.6782, 0.9423], ["Zn", 0.706, 0.5972, 0.7748], ["O", 0.69, 0.5436, 0.6607], ["O", 0.9836, 0.4783, 0.7686], ["O", 0.5023, 0.9965, 0.6141], ["O", 0.5088, 0.0055, 0.9596], ["O", 0.3314, 0.6843, 0.9641], ["Zn", 0.4901, 0.3445, 0.6266], ["O", 0.7572, 0.2781, 0.9098], ["Zn", 0.3617, 0.3107, 0.942], ["Zn", 0.8287, 0.4215, 0.739], ["O", 0.4064, 0.3268, 0.7717], ["Zn", 0.4498, 0.3935, 0.8852], ["O", 0.1374, 0.4823, 0.6609], ["Zn", 0.4971, 0.7162, 0.6996], ["Zn", 0.4708, 0.4082, 0.7358], ["O", 0.839, 0.3514, 0.8479], ["Zn", 0.7489, 0.6237, 0.8831], ["Zn", 0.4615, 0.6645, 0.8839], ["O", 0.1676, 0.3387, 0.6143], ["O", 0.8308, 0.1669, 0.6162], ["Zn", 0.857, 0.2458, 0.8811], ["Zn", 0.8137, 0.9713, 0.9433], ["O", 0.1915, 0.7182, 0.8585], ["Zn", 0.3619, 0.1842, 0.6784], ["Zn", 0.6211, 0.3275, 0.919], ["O", 0.6658, 0.8439, 0.6136], ["O", 0.537, 0.1457, 0.6653], ["Zn", 0.7026, 0.9254, 0.8796], ["Zn", 0.0573, 0.7601, 0.8842], ["O", 0.1776, 0.1871, 0.8795], ["Zn", 0.8578, 0.5161, 0.9414], ["Zn", 0.0113, 0.3281, 0.9453], ["Zn", 0.0346, 0.3816, 0.7933], ["O", 0.913, 0.8332, 0.7081], ["Zn", 0.86, 0.0364, 0.7902], ["O", 0.3294, 0.8407, 0.6574], ["O", 0.0127, 0.497, 0.9609], ["Mg", 0.1326, 0.5209, 0.7371], ["Zn", 0.3401, 0.0075, 0.9433], ["O", 0.6526, 0.7169, 0.8699], ["O", 0.9427, 0.9526, 0.8128], ["Zn", 0.1128, 0.3281, 0.6847], ["O", 0.489, 0.496, 0.9637], ["O", 0.1279, 0.4814, 0.8246], ["O", 0.5405, 0.4167, 0.8516], ["O", 0.6751, 0.4395, 0.752], ["O", 0.5026, 0.5182, 0.6127], ["O", 0.4086, 0.2327, 0.7151], ["Zn", 0.8419, 0.6975, 0.6779], ["O", 0.3192, 0.661, 0.6131], ["Zn", 0.8165, 0.4988, 0.6322], ["O", 0.3814, 0.0448, 0.8306], ["Zn", 0.4265, 0.2404, 0.8275], ["O", 0.6593, 0.8054, 0.9619], ["Zn", 0.3314, 0.5068, 0.6337], ["O", 0.3179, 0.5121, 0.8635], ["Zn", 0.264, 0.0853, 0.89], ["O", 0.8352, 0.3663, 0.6593], ["O", 0.174, 0.8427, 0.9624], ["Zn", 0.398, 0.9797, 0.7955], ["Zn", 0.0105, 0.8252, 0.9413], ["O", 0.0316, 0.1602, 0.6638], ["O", 0.5056, 0.5604, 0.7128], ["O", 0.1593, 0.8296, 0.6126], ["O", 0.7443, 0.6156, 0.814], ["O", 0.0205, 0.6744, 0.9194], ["O", 0.9738, 0.9687, 0.9301], ["O", 0.6527, 0.3328, 0.613], ["Zn", 0.0315, 0.9125, 0.7818], ["O", 0.513, 0.8617, 0.8634], ["Zn", 0.6649, 0.6331, 0.9474], ["Zn", 0.354, 0.8402, 0.8853], ["O", 0.1111, 0.344, 0.723], ["Zn", 0.2197, 0.22, 0.7838], ["Zn", 0.6598, 0.1743, 0.63], ["Zn", 0.4848, 0.8131, 0.6313], ["Mg", 0.0612, 0.079, 0.845], ["Zn", 0.1838, 0.8499, 0.6801], ["O", 0.0366, 0.2231, 0.7828], ["Zn", 0.0057, 0.6444, 0.7823], ["Zn", 0.3059, 0.6654, 0.8304], ["O", 0.6964, 0.5359, 0.9172], ["Zn", 0.0331, 0.173, 0.7423], ["O", 0.3316, 0.1607, 0.6133], ["O", 0.6933, 0.3428, 0.9597], ["O", 0.6772, 0.9705, 0.9177], ["Zn", 0.7071, 0.0555, 0.7295], ["O", 0.7437, 0.2367, 0.7223], ["Zn", 0.1986, 0.3812, 0.89], ["Zn", 0.9932, 0.8314, 0.628], ["O", 0.1864, 0.3513, 0.9617], ["O", 0.4301, 0.0472, 0.7599], ["Zn", 0.9986, 0.3469, 0.6317], ["Mg", 0.2732, 0.4155, 0.8288], ["Zn", 0.7005, 0.2663, 0.6869], ["O", 0.8856, 0.6183, 0.8593], ["O", 0.7137, 0.0552, 0.8069], ["Zn", 0.0181, 0.7489, 0.726], ["O", 0.9193, 0.736, 0.7604], ["Zn", 0.0163, 0.5333, 0.8488], ["O", 0.4981, 0.6779, 0.6597], ["O", 0.9943, 0.5085, 0.6135], ["O", 0.8549, 0.8531, 0.6536], ["O", 0.6419, 0.7253, 0.7643], ["Mg", 0.9154, 0.7747, 0.8311], ["O", 0.0779, 0.7914, 0.8069], ["O", 0.8372, 0.0174, 0.7473], ["Mg", 0.1628, 0.6686, 0.6336], ["O", 0.1935, 0.0191, 0.6648], ["Mg", 0.6709, 0.6833, 0.6333], ["O", 0.018, 0.6948, 0.6628], ["Zn", 0.5443, 0.2626, 0.7705], ["Zn", 0.8485, 0.0016, 0.6299], ["Zn", 0.5092, 0.8391, 0.9403], ["O", 0.2394, 0.2261, 0.8237], ["Zn", 0.69, 0.144, 0.939], ["O", 0.0148, 0.0121, 0.6118], ["Mg", 0.7249, 0.4526, 0.8359], ["O", 0.1309, 0.0642, 0.7563], ["Zn", 0.1708, 0.1757, 0.6335], ["O", 0.8498, 0.1544, 0.9619], ["O", 0.2203, 0.8791, 0.7198], ["Zn", 0.369, 0.8596, 0.7393], ["O", 0.3164, 0.6729, 0.7489], ["O", 0.3258, 0.1521, 0.9628], ["O", 0.826, 0.6642, 0.6121], ["O", 0.0215, 0.2942, 0.907]]}, "structure_after_r2scan": {"lattice_angstrom": [[9.567, 5.524, 0.0], [-9.567, 5.524, 0.0], [0.0, 0.0, 48.794]], "sites_fractional": [["Ga", 0.9974, 0.5036, 0.5758], ["Ga", 0.1637, 0.8332, 0.5748], ["Ga", 0.0028, 0.0042, 0.5741], ["Ga", 0.1666, 0.3369, 0.5759], ["Ga", 0.3285, 0.6664, 0.5742], ["Ga", 0.3318, 0.1667, 0.5756], ["Ga", 0.4995, 0.5043, 0.5738], ["Ga", 0.6664, 0.8364, 0.5738], ["Ga", 0.4981, 0.9983, 0.5748], ["Ga", 0.6632, 0.334, 0.5752], ["Ga", 0.8307, 0.6669, 0.5745], ["Ga", 0.834, 0.1693, 0.5761], ["N", 0.1629, 0.6675, 0.5613], ["N", 0.3321, 0.0006, 0.5621], ["N", 0.1689, 0.1717, 0.5619], ["N", 0.331, 0.5012, 0.5615], ["N", 0.4975, 0.8329, 0.5614], ["N", 0.4976, 0.3339, 0.562], ["N", 0.6667, 0.6701, 0.561], ["N", 0.8349, 0.0047, 0.5619], ["N", 0.6663, 0.1676, 0.5627], ["N", 0.8297, 0.4992, 0.5619], ["N", 0.9984, 0.8347, 0.5616], ["N", 0.9989, 0.3359, 0.5628], ["Ga", 0.1659, 0.6667, 0.5218], ["Ga", 0.3331, 0.0001, 0.5221], ["Ga", 0.1676, 0.168, 0.522], ["Ga", 0.3327, 0.4999, 0.5218], ["Ga", 0.4995, 0.8331, 0.5217], ["Ga", 0.4996, 0.3331, 0.522], ["Ga", 0.6669, 0.6671, 0.5215], ["Ga", 0.8337, 0.0011, 0.5219], ["Ga", 0.667, 0.1669, 0.5223], ["Ga", 0.833, 0.4998, 0.522], ["Ga", 0.9998, 0.8333, 0.5218], ["Ga", 1.0, 0.3338, 0.5225], ["N", 0.0, 0.5, 0.5087], ["N", 0.1667, 0.8333, 0.5087], ["N", 0.0, 0.0, 0.5087], ["N", 0.1667, 0.3333, 0.5087], ["N", 0.3333, 0.6667, 0.5087], ["N", 0.3333, 0.1667, 0.5087], ["N", 0.5, 0.5, 0.5087], ["N", 0.6667, 0.8333, 0.5087], ["N", 0.5, 0.0, 0.5087], ["N", 0.6667, 0.3333, 0.5087], ["N", 0.8333, 0.6667, 0.5087], ["N", 0.8333, 0.1667, 0.5087], ["Ga", 0.0, 0.5, 0.4686], ["Ga", 0.1667, 0.8333, 0.4686], ["Ga", 0.0, 0.0, 0.4686], ["Ga", 0.1667, 0.3333, 0.4686], ["Ga", 0.3333, 0.6667, 0.4686], ["Ga", 0.3333, 0.1667, 0.4686], ["Ga", 0.5, 0.5, 0.4686], ["Ga", 0.6667, 0.8333, 0.4686], ["Ga", 0.5, 0.0, 0.4686], ["Ga", 0.6667, 0.3333, 0.4686], ["Ga", 0.8333, 0.6667, 0.4686], ["Ga", 0.8333, 0.1667, 0.4686], ["N", 0.1667, 0.6667, 0.4554], ["N", 0.3333, 1.0, 0.4554], ["N", 0.1667, 0.1667, 0.4554], ["N", 0.3333, 0.5, 0.4554], ["N", 0.5, 0.8333, 0.4554], ["N", 0.5, 0.3333, 0.4554], ["N", 0.6667, 0.6667, 0.4554], ["N", 0.8333, 1.0, 0.4554], ["N", 0.6667, 0.1667, 0.4554], ["N", 0.8333, 0.5, 0.4554], ["N", 0.0, 0.8333, 0.4554], ["N", 1.0, 0.3333, 0.4554], ["Ga", 0.1667, 0.6667, 0.4153], ["Ga", 0.3333, 1.0, 0.4153], ["Ga", 0.1667, 0.1667, 0.4153], ["Ga", 0.3333, 0.5, 0.4153], ["Ga", 0.5, 0.8333, 0.4153], ["Ga", 0.5, 0.3333, 0.4153], ["Ga", 0.6667, 0.6667, 0.4153], ["Ga", 0.8333, 1.0, 0.4153], ["Ga", 0.6667, 0.1667, 0.4153], ["Ga", 0.8333, 0.5, 0.4153], ["Ga", 0.0, 0.8333, 0.4153], ["Ga", 1.0, 0.3333, 0.4153], ["N", 0.0, 0.5, 0.4022], ["N", 0.1667, 0.8333, 0.4022], ["N", 0.0, 0.0, 0.4022], ["N", 0.1667, 0.3333, 0.4022], ["N", 0.3333, 0.6667, 0.4022], ["N", 0.3333, 0.1667, 0.4022], ["N", 0.5, 0.5, 0.4022], ["N", 0.6667, 0.8333, 0.4022], ["N", 0.5, 0.0, 0.4022], ["N", 0.6667, 0.3333, 0.4022], ["N", 0.8333, 0.6667, 0.4022], ["N", 0.8333, 0.1667, 0.4022], ["Ga", 0.0, 0.5, 0.3621], ["Ga", 0.1667, 0.8333, 0.3621], ["Ga", 0.0, 0.0, 0.3621], ["Ga", 0.1667, 0.3333, 0.3621], ["Ga", 0.3333, 0.6667, 0.3621], ["Ga", 0.3333, 0.1667, 0.3621], ["Ga", 0.5, 0.5, 0.3621], ["Ga", 0.6667, 0.8333, 0.3621], ["Ga", 0.5, 0.0, 0.3621], ["Ga", 0.6667, 0.3333, 0.3621], ["Ga", 0.8333, 0.6667, 0.3621], ["Ga", 0.8333, 0.1667, 0.3621], ["N", 0.1667, 0.6667, 0.349], ["N", 0.3333, 1.0, 0.349], ["N", 0.1667, 0.1667, 0.349], ["N", 0.3333, 0.5, 0.349], ["N", 0.5, 0.8333, 0.349], ["N", 0.5, 0.3333, 0.349], ["N", 0.6667, 0.6667, 0.349], ["N", 0.8333, 1.0, 0.349], ["N", 0.6667, 0.1667, 0.349], ["N", 0.8333, 0.5, 0.349], ["N", 0.0, 0.8333, 0.349], ["N", 1.0, 0.3333, 0.349], ["H", 0.3333, 1.0, 0.3281], ["H", 0.1667, 0.1667, 0.3281], ["H", 0.3333, 0.5, 0.3281], ["H", 0.5, 0.8333, 0.3281], ["H", 0.6667, 0.6667, 0.3281], ["H", 0.6667, 0.1667, 0.3281], ["H", 0.8333, 0.5, 0.3281], ["H", 0.0, 0.8333, 0.3281], ["H", 1.0, 0.3333, 0.3281], ["Ga", 0.0017, 0.4994, 0.9988], ["Ga", 0.1698, 0.8332, 0.9998], ["Ga", 0.0019, 0.0007, 0.0065], ["Ga", 0.1676, 0.3346, 0.9999], ["Ga", 0.3329, 0.6688, 0.0022], ["Ga", 0.3351, 0.1641, 0.9996], ["Ga", 0.4982, 0.4952, 0.0018], ["Ga", 0.6618, 0.8232, 0.0003], ["Ga", 0.5021, 0.0004, 0.9986], ["Ga", 0.6691, 0.3338, 0.9964], ["Ga", 0.8352, 0.6659, 0.0011], ["Ga", 0.8328, 0.1647, 0.9994], ["N", 0.164, 0.6657, 0.0137], ["N", 0.3358, 0.9984, 0.013], ["N", 0.1689, 0.1679, 0.0134], ["N", 0.3329, 0.5003, 0.0141], ["N", 0.5029, 0.8357, 0.0134], ["N", 0.5023, 0.3295, 0.0129], ["N", 0.6672, 0.6625, 0.0141], ["N", 0.8309, 0.9953, 0.0127], ["N", 0.6677, 0.1669, 0.012], ["N", 0.8348, 0.4982, 0.0125], ["N", 0.0032, 0.8343, 0.0136], ["N", 0.9989, 0.3313, 0.0128], ["Ga", 0.1655, 0.666, 0.0533], ["Ga", 0.3343, 0.9998, 0.0528], ["Ga", 0.169, 0.1689, 0.0538], ["Ga", 0.3333, 0.5002, 0.0536], ["Ga", 0.5004, 0.8345, 0.0532], ["Ga", 0.5014, 0.3327, 0.0527], ["Ga", 0.6666, 0.666, 0.0536], ["Ga", 0.8313, 0.9996, 0.0536], ["Ga", 0.6662, 0.1672, 0.0522], ["Ga", 0.8331, 0.4984, 0.0525], ["Ga", 0.0006, 0.8319, 0.054], ["Ga", 0.9998, 0.3336, 0.0528], ["N", 0.0, 0.5, 0.0663], ["N", 0.1667, 0.8333, 0.0663], ["N", 0.0, 0.0, 0.0663], ["N", 0.1667, 0.3333, 0.0663], ["N", 0.3333, 0.6667, 0.0663], ["N", 0.3333, 0.1667, 0.0663], ["N", 0.5, 0.5, 0.0663], ["N", 0.6667, 0.8333, 0.0663], ["N", 0.5, 0.0, 0.0663], ["N", 0.6667, 0.3333, 0.0663], ["N", 0.8333, 0.6667, 0.0663], ["N", 0.8333, 0.1667, 0.0663], ["Ga", 0.0, 0.5, 0.1065], ["Ga", 0.1667, 0.8333, 0.1065], ["Ga", 0.0, 0.0, 0.1065], ["Ga", 0.1667, 0.3333, 0.1065], ["Ga", 0.3333, 0.6667, 0.1065], ["Ga", 0.3333, 0.1667, 0.1065], ["Ga", 0.5, 0.5, 0.1065], ["Ga", 0.6667, 0.8333, 0.1065], ["Ga", 0.5, 0.0, 0.1065], ["Ga", 0.6667, 0.3333, 0.1065], ["Ga", 0.8333, 0.6667, 0.1065], ["Ga", 0.8333, 0.1667, 0.1065], ["N", 0.1667, 0.6667, 0.1196], ["N", 0.3333, 1.0, 0.1196], ["N", 0.1667, 0.1667, 0.1196], ["N", 0.3333, 0.5, 0.1196], ["N", 0.5, 0.8333, 0.1196], ["N", 0.5, 0.3333, 0.1196], ["N", 0.6667, 0.6667, 0.1196], ["N", 0.8333, 1.0, 0.1196], ["N", 0.6667, 0.1667, 0.1196], ["N", 0.8333, 0.5, 0.1196], ["N", 0.0, 0.8333, 0.1196], ["N", 1.0, 0.3333, 0.1196], ["Ga", 0.1667, 0.6667, 0.1597], ["Ga", 0.3333, 1.0, 0.1597], ["Ga", 0.1667, 0.1667, 0.1597], ["Ga", 0.3333, 0.5, 0.1597], ["Ga", 0.5, 0.8333, 0.1597], ["Ga", 0.5, 0.3333, 0.1597], ["Ga", 0.6667, 0.6667, 0.1597], ["Ga", 0.8333, 1.0, 0.1597], ["Ga", 0.6667, 0.1667, 0.1597], ["Ga", 0.8333, 0.5, 0.1597], ["Ga", 0.0, 0.8333, 0.1597], ["Ga", 1.0, 0.3333, 0.1597], ["N", 0.0, 0.5, 0.1728], ["N", 0.1667, 0.8333, 0.1728], ["N", 0.0, 0.0, 0.1728], ["N", 0.1667, 0.3333, 0.1728], ["N", 0.3333, 0.6667, 0.1728], ["N", 0.3333, 0.1667, 0.1728], ["N", 0.5, 0.5, 0.1728], ["N", 0.6667, 0.8333, 0.1728], ["N", 0.5, 0.0, 0.1728], ["N", 0.6667, 0.3333, 0.1728], ["N", 0.8333, 0.6667, 0.1728], ["N", 0.8333, 0.1667, 0.1728], ["Ga", 0.0, 0.5, 0.2129], ["Ga", 0.1667, 0.8333, 0.2129], ["Ga", 0.0, 0.0, 0.2129], ["Ga", 0.1667, 0.3333, 0.2129], ["Ga", 0.3333, 0.6667, 0.2129], ["Ga", 0.3333, 0.1667, 0.2129], ["Ga", 0.5, 0.5, 0.2129], ["Ga", 0.6667, 0.8333, 0.2129], ["Ga", 0.5, 0.0, 0.2129], ["Ga", 0.6667, 0.3333, 0.2129], ["Ga", 0.8333, 0.6667, 0.2129], ["Ga", 0.8333, 0.1667, 0.2129], ["N", 0.1667, 0.6667, 0.226], ["N", 0.3333, 1.0, 0.226], ["N", 0.1667, 0.1667, 0.226], ["N", 0.3333, 0.5, 0.226], ["N", 0.5, 0.8333, 0.226], ["N", 0.5, 0.3333, 0.226], ["N", 0.6667, 0.6667, 0.226], ["N", 0.8333, 1.0, 0.226], ["N", 0.6667, 0.1667, 0.226], ["N", 0.8333, 0.5, 0.226], ["N", 0.0, 0.8333, 0.226], ["N", 1.0, 0.3333, 0.226], ["H", 0.3333, 1.0, 0.2469], ["H", 0.1667, 0.1667, 0.2469], ["H", 0.3333, 0.5, 0.2469], ["H", 0.5, 0.8333, 0.2469], ["H", 0.6667, 0.6667, 0.2469], ["H", 0.6667, 0.1667, 0.2469], ["H", 0.8333, 0.5, 0.2469], ["H", 0.0, 0.8333, 0.2469], ["H", 1.0, 0.3333, 0.2469], ["O", 0.2723, 0.9455, 0.9063], ["Zn", 0.1985, 0.8939, 0.8383], ["Zn", 0.4495, 0.6996, 0.7809], ["O", 0.6109, 0.2962, 0.8098], ["O", 0.4258, 0.2525, 0.9074], ["O", 0.3635, 0.3534, 0.6569], ["Zn", 0.4815, 0.9225, 0.6806], ["Zn", 0.5588, 0.9254, 0.8291], ["O", 0.4191, 0.597, 0.8149], ["O", 0.9923, 0.5726, 0.7184], ["Zn", 0.9942, 0.5324, 0.6798], ["O", 0.3462, 0.7198, 0.913], ["O", 0.8681, 0.0753, 0.8692], ["Zn", 0.3274, 0.99, 0.6299], ["Zn", 0.9906, 0.9936, 0.6791], ["Zn", 0.9862, 0.0965, 0.902], ["Zn", 0.7267, 0.2221, 0.8209], ["Zn", 0.5747, 0.6093, 0.8345], ["Zn", 0.3316, 0.5262, 0.9496], ["O", 0.3564, 0.4527, 0.9165], ["Zn", 0.5067, 0.5314, 0.6758], ["O", 0.8457, 0.6797, 0.9637], ["O", 0.4016, 0.8255, 0.8035], ["O", 0.5326, 0.8996, 0.7176], ["Zn", 0.8004, 0.8405, 0.7406], ["Zn", 0.28, 0.0752, 0.7377], ["O", 0.058, 0.9108, 0.8606], ["Zn", 0.175, 0.6786, 0.9396], ["Zn", 0.6933, 0.6051, 0.7743], ["O", 0.6807, 0.5484, 0.6604], ["O", 0.9838, 0.4929, 0.7698], ["O", 0.497, 0.9914, 0.6129], ["O", 0.5026, 0.0007, 0.9599], ["O", 0.331, 0.6825, 0.9647], ["Zn", 0.4909, 0.3469, 0.6283], ["O", 0.7169, 0.2433, 0.9063], ["Zn", 0.3635, 0.3113, 0.9414], ["Zn", 0.8256, 0.4307, 0.7394], ["O", 0.4063, 0.3391, 0.773], ["Zn", 0.4282, 0.3973, 0.8837], ["O", 0.1341, 0.4948, 0.6613], ["Zn", 0.492, 0.7067, 0.7266], ["Zn", 0.4667, 0.4043, 0.7357], ["O", 0.8375, 0.3568, 0.8478], ["Zn", 0.7316, 0.6118, 0.8829], ["Zn", 0.4408, 0.6612, 0.8859], ["O", 0.1659, 0.3435, 0.6141], ["O", 0.8344, 0.1701, 0.6155], ["Zn", 0.8427, 0.2398, 0.8803], ["Zn", 0.8032, 0.9627, 0.944], ["O", 0.185, 0.7261, 0.8586], ["Zn", 0.3178, 0.2025, 0.6814], ["Zn", 0.6152, 0.3275, 0.9182], ["O", 0.6692, 0.8469, 0.6114], ["O", 0.5867, 0.1053, 0.6664], ["Zn", 0.6915, 0.9155, 0.8804], ["Zn", 0.0435, 0.7636, 0.8845], ["O", 0.1622, 0.186, 0.8811], ["Zn", 0.8551, 0.5219, 0.9423], ["Zn", 0.0017, 0.3249, 0.9462], ["Zn", 0.0283, 0.395, 0.7955], ["O", 0.9042, 0.8395, 0.7081], ["Zn", 0.8602, 0.0522, 0.7923], ["O", 0.3193, 0.8433, 0.6582], ["O", 0.0111, 0.4993, 0.9604], ["Mg", 0.1288, 0.53, 0.7381], ["Zn", 0.3352, 0.0035, 0.9441], ["O", 0.6376, 0.7124, 0.872], ["O", 0.9375, 0.9617, 0.814], ["Zn", 0.1121, 0.344, 0.6851], ["O", 0.4865, 0.49, 0.9644], ["O", 0.1277, 0.492, 0.8269], ["O", 0.5461, 0.426, 0.8529], ["O", 0.6716, 0.4479, 0.7525], ["O", 0.5038, 0.5139, 0.6112], ["O", 0.3958, 0.2301, 0.7156], ["Zn", 0.8328, 0.7021, 0.6776], ["O", 0.3156, 0.6644, 0.6118], ["Zn", 0.8102, 0.4986, 0.6329], ["O", 0.3778, 0.0509, 0.8325], ["Zn", 0.4258, 0.2481, 0.8297], ["O", 0.6513, 0.798, 0.9625], ["Zn", 0.3357, 0.513, 0.6319], ["O", 0.3195, 0.4915, 0.8664], ["Zn", 0.2552, 0.0918, 0.8919], ["O", 0.841, 0.3784, 0.6603], ["O", 0.1701, 0.8378, 0.9621], ["Zn", 0.3979, 0.9965, 0.7969], ["Zn", 0.0085, 0.8259, 0.9412], ["O", 0.0353, 0.1737, 0.6648], ["O", 0.4819, 0.5472, 0.7131], ["O", 0.1581, 0.8316, 0.6128], ["O", 0.7352, 0.6255, 0.8134], ["O", 0.0142, 0.6743, 0.9188], ["O", 0.9667, 0.9675, 0.9306], ["O", 0.6502, 0.3273, 0.6139], ["Zn", 0.0282, 0.9253, 0.7828], ["O", 0.4973, 0.8542, 0.864], ["Zn", 0.6603, 0.6297, 0.9477], ["Zn", 0.3468, 0.8515, 0.8856], ["O", 0.1068, 0.354, 0.7238], ["Zn", 0.2201, 0.2305, 0.7853], ["Zn", 0.6599, 0.1646, 0.6299], ["Zn", 0.4886, 0.815, 0.6288], ["Mg", 0.0556, 0.0838, 0.8461], ["Zn", 0.1842, 0.8636, 0.6811], ["O", 0.0379, 0.2391, 0.7852], ["Zn", 0.9938, 0.6553, 0.7823], ["Zn", 0.2961, 0.6803, 0.8308], ["O", 0.6976, 0.5345, 0.918], ["Zn", 0.0288, 0.1878, 0.7444], ["O", 0.3319, 0.1615, 0.6141], ["O", 0.6928, 0.341, 0.959], ["O", 0.6627, 0.9529, 0.9183], ["Zn", 0.6963, 0.0609, 0.7334], ["O", 0.7516, 0.2453, 0.7248], ["Zn", 0.1851, 0.3773, 0.8934], ["Zn", 0.9915, 0.8321, 0.6287], ["O", 0.1741, 0.3428, 0.9625], ["O", 0.4282, 0.0584, 0.761], ["Zn", 0.9962, 0.3525, 0.6326], ["Mg", 0.2652, 0.4211, 0.83], ["Zn", 0.7201, 0.255, 0.6874], ["O", 0.877, 0.6217, 0.8587], ["O", 0.7008, 0.0567, 0.8069], ["Zn", 0.0084, 0.7563, 0.726], ["O", 0.9084, 0.7487, 0.7609], ["Zn", 0.0103, 0.5394, 0.8506], ["O", 0.4961, 0.6779, 0.654], ["O", 0.9925, 0.5121, 0.6134], ["O", 0.8492, 0.8587, 0.6532], ["O", 0.6201, 0.7279, 0.7605], ["Mg", 0.9075, 0.7816, 0.8314], ["O", 0.073, 0.803, 0.807], ["O", 0.8357, 0.0282, 0.7502], ["Mg", 0.1643, 0.6706, 0.634], ["O", 0.1826, 0.0267, 0.666], ["Mg", 0.6663, 0.6842, 0.6319], ["O", 0.0135, 0.7086, 0.664], ["Zn", 0.5421, 0.2725, 0.7718], ["Zn", 0.8444, 0.0018, 0.6285], ["Zn", 0.4962, 0.8284, 0.941], ["O", 0.2382, 0.2328, 0.8253], ["Zn", 0.6784, 0.1331, 0.9383], ["O", 0.0148, 0.0142, 0.6118], ["Mg", 0.7225, 0.4603, 0.835], ["O", 0.1277, 0.0769, 0.7577], ["Zn", 0.1676, 0.1807, 0.633], ["O", 0.8393, 0.1485, 0.9616], ["O", 0.2117, 0.8831, 0.7216], ["Zn", 0.3645, 0.8725, 0.7403], ["O", 0.3214, 0.6804, 0.7492], ["O", 0.3227, 0.1516, 0.9625], ["O", 0.8253, 0.6656, 0.6122], ["O", 0.0034, 0.2936, 0.9075]]}, "definitions": "The barrier for holes is the channel's valence edge less the insulator's, and that for electrons is the insulator's conduction edge less the channel's. By our own rule, the glass's valence edge passes over one filled level for every 20 anions, which in oxides usually puts it 0.2 to 0.7 eV under the highest, and with nitrogen can put it further. Its conduction edge passes over up to as many empty levels that are spread over fewer than ten atoms.", "run_times": ["r²SCAN and HSE06 on the channel's crystal (4 atoms): 11 s on 16 vCPUs (Intel Xeon).", "melt, quench and vibrations of the glass with PET-MAD, 6 runs (140 atoms): 2,231 to 3,985 s each on 4 vCPUs (AMD EPYC).", "r²SCAN relaxation of the glass in the DFT code, 6 runs (140 atoms): 378 to 1,699 s each on 16 vCPUs (Intel Xeon).", "levels of the glass in the DFT code, once with HSE06 and twice with dielectric-dependent PBE0, 6 runs (140 atoms): 658 to 1,449 s each on 16 vCPUs (Intel Xeon).", "melt and quench of the insulator on the channel with PET-MAD, 10 runs (323 atoms): 1,175 to 2,957 s each on 16 vCPUs (AMD EPYC, Intel Xeon).", "r²SCAN relaxation of the stack in the DFT code, 10 runs (413 atoms): 501 to 1,701 s each on 16 vCPUs (Intel Xeon)."]}